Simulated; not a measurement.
{"formula": "C18H13NO4", "space_group": "P-1", "property": "electric field gradients and quadrupole couplings", "method": {"name": "r²SCAN+rVV10", "program": "dft", "known_error": "In our tests on 74 crystals, 83 quadrupole couplings of various elements lay typically 10% from the measured ones, and within 25% four times in five, though small ones can be far off."}, "notes": ["The gradients are for atoms at rest. Vzz is the tensor's principal value of largest size. A coupling is the size of eQVzz/h, for the isotope's tabulated quadrupole moment Q (Stone, IAEA, INDC(NDS)-0833, 2021). A site's number counts its element's sites in the structure's order.", "Our tests had no ²H, and no ¹⁴N in a molecule. Where water or a CH₃, NH₃ or NH₄ group turns, a measured coupling is an average, and can be far smaller.", "The remaining notes are on the crystal's structure and ground state.", "In a crystal of molecules, the gap in r²SCAN+rVV10 was typically 35 to 45% narrower than by G₀W₀ in our tests."], "caution": "Some of these results are doubtful; see the notes after them.", "values": {"sites": {"C1": {"Vzz_1e21_V_per_m2": 2.39, "asymmetry": 0.22}, "C2": {"Vzz_1e21_V_per_m2": -3.56, "asymmetry": 0.66}, "C3": {"Vzz_1e21_V_per_m2": -3.5, "asymmetry": 0.58}, "C4": {"Vzz_1e21_V_per_m2": 2.41, "asymmetry": 0.21}, "C5": {"Vzz_1e21_V_per_m2": 1.31, "asymmetry": 0.58}, "C6": {"Vzz_1e21_V_per_m2": 1.99, "asymmetry": 0.53}, "C7": {"Vzz_1e21_V_per_m2": 1.14, "asymmetry": 0.99}, "C8": {"Vzz_1e21_V_per_m2": 3.78, "asymmetry": 0.88}, "C9": {"Vzz_1e21_V_per_m2": 2.69, "asymmetry": 0.07}, "C10": {"Vzz_1e21_V_per_m2": 2.5, "asymmetry": 0.44}, "C11": {"Vzz_1e21_V_per_m2": -3.26, "asymmetry": 0.24}, "C12": {"Vzz_1e21_V_per_m2": 3.03, "asymmetry": 0.12}, "C13": {"Vzz_1e21_V_per_m2": 2.6, "asymmetry": 0.26}, "C14": {"Vzz_1e21_V_per_m2": 3.71, "asymmetry": 0.94}, "C15": {"Vzz_1e21_V_per_m2": 2.06, "asymmetry": 0.51}, "C16": {"Vzz_1e21_V_per_m2": 2.92, "asymmetry": 0.03}, "C17": {"Vzz_1e21_V_per_m2": 2.47, "asymmetry": 0.32}, "C18": {"Vzz_1e21_V_per_m2": 3.36, "asymmetry": 0.15}, "H1": {"Vzz_1e21_V_per_m2": 2.89, "asymmetry": 0.12, "isotope": "2H", "quadrupole_coupling_size_MHz": 0.2, "highest_NQR_line_MHz": 0.156}, "H2": {"Vzz_1e21_V_per_m2": 2.94, "asymmetry": 0.07, "isotope": "2H", "quadrupole_coupling_size_MHz": 0.203, "highest_NQR_line_MHz": 0.156}, "H3": {"Vzz_1e21_V_per_m2": 2.93, "asymmetry": 0.06, "isotope": "2H", "quadrupole_coupling_size_MHz": 0.203, "highest_NQR_line_MHz": 0.155}, "H4": {"Vzz_1e21_V_per_m2": 2.82, "asymmetry": 0.05, "isotope": "2H", "quadrupole_coupling_size_MHz": 0.195, "highest_NQR_line_MHz": 0.149}, "H5": {"Vzz_1e21_V_per_m2": 2.78, "asymmetry": 0.04, "isotope": "2H", "quadrupole_coupling_size_MHz": 0.192, "highest_NQR_line_MHz": 0.146}, "H6": {"Vzz_1e21_V_per_m2": 2.93, "asymmetry": 0.05, "isotope": "2H", "quadrupole_coupling_size_MHz": 0.203, "highest_NQR_line_MHz": 0.154}, "H7": {"Vzz_1e21_V_per_m2": 2.85, "asymmetry": 0.06, "isotope": "2H", "quadrupole_coupling_size_MHz": 0.197, "highest_NQR_line_MHz": 0.151}, "H8": {"Vzz_1e21_V_per_m2": 2.75, "asymmetry": 0.05, "isotope": "2H", "quadrupole_coupling_size_MHz": 0.19, "highest_NQR_line_MHz": 0.145}, "H9": {"Vzz_1e21_V_per_m2": 2.81, "asymmetry": 0.08, "isotope": "2H", "quadrupole_coupling_size_MHz": 0.194, "highest_NQR_line_MHz": 0.15}, "H10": {"Vzz_1e21_V_per_m2": 3.72, "asymmetry": 0.17, "isotope": "2H", "quadrupole_coupling_size_MHz": 0.257, "highest_NQR_line_MHz": 0.204}, "H11": {"Vzz_1e21_V_per_m2": 2.84, "asymmetry": 0.05, "isotope": "2H", "quadrupole_coupling_size_MHz": 0.196, "highest_NQR_line_MHz": 0.15}, "H12": {"Vzz_1e21_V_per_m2": 2.8, "asymmetry": 0.05, "isotope": "2H", "quadrupole_coupling_size_MHz": 0.194, "highest_NQR_line_MHz": 0.148}, "H13": {"Vzz_1e21_V_per_m2": 2.88, "asymmetry": 0.05, "isotope": "2H", "quadrupole_coupling_size_MHz": 0.199, "highest_NQR_line_MHz": 0.152}, "O1": {"Vzz_1e21_V_per_m2": 14.2, "asymmetry": 0.29, "isotope": "17O", "quadrupole_coupling_size_MHz": 8.77, "highest_NQR_line_MHz": 2.59}, "O2": {"Vzz_1e21_V_per_m2": -16.7, "asymmetry": 0.06, "isotope": "17O", "quadrupole_coupling_size_MHz": 10.3, "highest_NQR_line_MHz": 3.1}, "O3": {"Vzz_1e21_V_per_m2": -15.7, "asymmetry": 0.13, "isotope": "17O", "quadrupole_coupling_size_MHz": 9.71, "highest_NQR_line_MHz": 2.9}, "O4": {"Vzz_1e21_V_per_m2": -17.2, "asymmetry": 0.97, "isotope": "17O", "quadrupole_coupling_size_MHz": 10.7, "highest_NQR_line_MHz": 2.83}, "N": {"Vzz_1e21_V_per_m2": -6.33, "asymmetry": 0.11, "Vzz_axis": "at 88° to its shortest bond (to C)", "isotope": "14N", "quadrupole_coupling_size_MHz": 3.13, "highest_NQR_line_MHz": 2.43}}}, "structure": {"cell": {"a": 7.185, "b": 9.555, "c": 10.394, "alpha": 73.98, "beta": 83.62, "gamma": 75.84}, "sites": [["C", "2i", 0.0145, 0.0536, 0.1681], ["C", "2i", 0.0526, 0.821, 0.9328], ["C", "2i", 0.0701, 0.6119, 0.0886], ["C", "2i", 0.1004, 0.0498, 0.7928], ["C", "2i", 0.2027, 0.789, 0.5433], ["C", "2i", 0.2241, 0.7958, 0.9964], ["C", "2i", 0.2317, 0.6576, 0.0982], ["C", "2i", 0.2289, 0.6284, 0.5466], ["C", "2i", 0.275, 0.0271, 0.8521], ["C", "2i", 0.2653, 0.3109, 0.5089], ["C", "2i", 0.2983, 0.4376, 0.4137], ["C", "2i", 0.2959, 0.1793, 0.4681], ["C", "2i", 0.3386, 0.9006, 0.9542], ["C", "2i", 0.3466, 0.6746, 0.3056], ["C", "2i", 0.3569, 0.4332, 0.2821], ["C", "2i", 0.3552, 0.1741, 0.3371], ["C", "2i", 0.3823, 0.5837, 0.1987], ["C", "2i", 0.3838, 0.3031, 0.242], ["H", "2i", 0.0166, 0.5153, 0.144], ["H", "2i", 0.0512, 0.1521, 0.7165], ["H", "2i", 0.1517, 0.0348, 0.2107], ["H", "2i", 0.116, 0.8627, 0.4609], ["H", "2i", 0.1362, 0.8039, 0.6394], ["H", "2i", 0.2225, 0.3132, 0.6112], ["H", "2i", 0.2756, 0.0785, 0.5422], ["H", "2i", 0.3424, 0.8187, 0.5282], ["H", "2i", 0.3606, 0.1106, 0.8186], ["H", "2i", 0.3391, 0.4628, 0.8032], ["H", "2i", 0.3826, 0.069, 0.3098], ["H", "2i", 0.4272, 0.3031, 0.1388], ["H", "2i", 0.4728, 0.8829, 1.001], ["O", "2i", 0.0409, 0.2917, 0.0113], ["O", "2i", 0.2042, 0.5337, 0.6497], ["O", "2i", 0.3708, 0.7987, 0.2892], ["O", "2i", 0.4368, 0.4134, 0.8689], ["N", "2i", 0.283, 0.5848, 0.4277]], "relaxed_in": "r²SCAN+rVV10", "starting_structure": "a measured one from the Crystallography Open Database"}, "ground_state": {"method": "r²SCAN+rVV10", "program": "dft", "energy_above_hull_meV_per_atom": 229, "magnetic_order": "none"}, "notes_on_the_results": {"notes": ["By Löwdin's projections, N's p orbital along the axis of Vzz holds 1.53 electrons, and the two across it 1.20 each on average. These counts move charge from anions to cations, so they compare only between sites with like neighbours, and to about 0.03 electron. In our tests such counts followed large changes of a gradient, but not always those of about 10%.", "Where the asymmetry is near 1, Vzz's sign and axis say little.", "The remaining notes are on the crystal's structure and ground state.", "Its volume ends 8% smaller than in the measured structure from which it began. The calculation leaves out thermal and zero-point expansion."]}, "run_times": {"this_property": ["r²SCAN+rVV10 single point with electric field gradients (72 atoms, 72 k-points): 27 s on 16 vCPUs (Intel Xeon).", "r²SCAN+rVV10 single point (72 atoms, 72 k-points): 84 s on 16 vCPUs (Intel Xeon).", "Together these used 30 vCPU-minutes."]}}